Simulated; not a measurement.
{"formula": "GaAl3N4", "space_group": "Cm", "property": "electric field gradients and quadrupole couplings", "method": {"name": "r²SCAN", "program": "dft", "known_error": "In our tests on 74 crystals, 83 quadrupole couplings of various elements lay typically 10% from the measured ones, and within 25% four times in five, though small ones can be far off."}, "notes": ["The gradients are for atoms at rest. Vzz is the tensor's principal value of largest size. A coupling is the size of eQVzz/h, for the isotope's tabulated quadrupole moment Q (Stone, IAEA, INDC(NDS)-0833, 2021). A site's number counts its element's sites in the structure's order.", "The remaining notes are on the crystal's structure and ground state.", "The gap in r²SCAN is typically 20 to 30% too narrow, by our tests."], "caution": "Some of these results are doubtful; see the notes after them.", "values": {"sites": {"Ga": {"Vzz_1e21_V_per_m2": 1.07, "asymmetry": 0.29, "isotope": "69Ga", "quadrupole_coupling_size_MHz": 4.42, "highest_NQR_line_MHz": 2.24}, "Al1": {"Vzz_1e21_V_per_m2": 0.37, "asymmetry": 0.76, "Vzz_axis": "at 13° to its shortest bond (to N)", "isotope": "27Al", "quadrupole_coupling_size_MHz": 1.3, "highest_NQR_line_MHz": 0.357}, "Al2": {"Vzz_1e21_V_per_m2": 0.49, "asymmetry": 0.25, "Vzz_axis": "at 84° to its shortest bond (to N)", "isotope": "27Al", "quadrupole_coupling_size_MHz": 1.73, "highest_NQR_line_MHz": 0.511}, "Al3": {"Vzz_1e21_V_per_m2": 0.45, "asymmetry": 0.53, "Vzz_axis": "at 65° to its shortest bond (to N)", "isotope": "27Al", "quadrupole_coupling_size_MHz": 1.58, "highest_NQR_line_MHz": 0.453}, "N1": {"Vzz_1e21_V_per_m2": 1.76, "asymmetry": 0.04, "isotope": "14N", "quadrupole_coupling_size_MHz": 0.868, "highest_NQR_line_MHz": 0.66}, "N2": {"Vzz_1e21_V_per_m2": -1.77, "asymmetry": 0.83, "isotope": "14N", "quadrupole_coupling_size_MHz": 0.875, "highest_NQR_line_MHz": 0.838}, "N3": {"Vzz_1e21_V_per_m2": 0.126, "asymmetry": 0.92, "isotope": "14N", "quadrupole_coupling_size_MHz": 0.062, "highest_NQR_line_MHz": 0.061}, "N4": {"Vzz_1e21_V_per_m2": 1.83, "asymmetry": 0.07, "isotope": "14N", "quadrupole_coupling_size_MHz": 0.904, "highest_NQR_line_MHz": 0.694}}}, "structure": {"cell": {"a": 11.437, "b": 3.125, "c": 5.41, "beta": 118.23}, "sites": [["Ga", "2a", 0, 0, 0], ["Al", "2a", 0.2479, 0, 0.5825], ["Al", "2a", 0.4992, 0, 0.4999], ["Al", "2a", 0.7503, 0, 0.0836], ["N", "2a", 0.1937, 0, 0.1936], ["N", "2a", 0.4357, 0, 0.7633], ["N", "2a", 0.6886, 0, 0.6899], ["N", "2a", 0.9389, 0, 0.2791]], "relaxed_in": "r²SCAN", "starting_structure": "an ordered model of a disordered alloy, made by putting other elements into a structure from the Materials Project or the Crystallography Open Database and relaxing it with the learned potential PET-OMat"}, "ground_state": {"method": "r²SCAN", "program": "dft", "energy_above_hull_meV_per_atom": 5, "magnetic_order": "none"}, "notes_on_the_results": {"notes": ["By Löwdin's projections, Al1's p orbital along the axis of Vzz holds 0.43 electrons, and the two across it 0.45 each on average; Al2's p orbital along the axis of Vzz holds 0.44 electrons, and the two across it 0.44 each on average; Al3's p orbital along the axis of Vzz holds 0.43 electrons, and the two across it 0.45 each on average. These counts move charge from anions to cations, so they compare only between sites with like neighbours, and to about 0.03 electron. In our tests an imbalance of under 0.2 electron followed the gradient poorly.", "Where the asymmetry is near 1, Vzz's sign and axis say little."]}, "run_times": {"this_property": ["r²SCAN single point with electric field gradients (8 atoms, 480 k-points): 11 s on 4 vCPUs (AMD EPYC).", "r²SCAN single point (8 atoms, 480 k-points): 12 s on 4 vCPUs (AMD EPYC).", "Together these used 92 vCPU-seconds."]}}